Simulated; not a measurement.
{"film": "amorphous In–Ga oxide (In:Ga = 1:1)", "defect": "one added H", "method": "Plane-wave PAW DFT in VASP 6.6.1, with the potentials In_d, Ga_d_GW, Zn, O and H, at 450 eV, in a periodic amorphous cell of about 72 metal atoms, made self-consistent at the one k-point (¼, ¼, ¼). Each run begins with a rough one in PBEsol, which in a charged cell gives a BRMIX warning, as it starts from neutral atoms. Every run is a single point at a structure that r²SCAN relaxed in our DFT code, in a cell that a learned potential had quenched. A defect's structure is a minimum from a search about one site. It needn't be the lowest there, nor its charge the stable one. The cell has one defect for about 100 O, and a uniform background cancels any charge. Its O are matched to the perfect film's by the least movement, which also names any vacant site, and a distance from the defect is from the nearest of that site and its H. r²SCAN and LAK are meta-GGAs, and HSE06 is a screened hybrid. A shift is a core electron's binding energy, as XPS sees it, less its element's mean in the perfect cell. An initial-state shift has no hole, and is that of the depth of r²SCAN's 1s level, for the metals too. A shift with the hole comes from the cost in total energy of taking an electron from one atom's O 1s, In 3d, Ga 2p or Zn 2p shell and out of the cell, while the valence electrons relax, without spin, and the atoms and the other core electrons are held. That cost less the 1s level's depth is set against its mean over eight O, or two atoms of that metal, drawn at random from the perfect cell, and the difference is added to the initial-state shift. A defect's cell is aligned with the perfect one on the levels of the half of the atoms that lie furthest from the defect. The atoms described are any hydroxyl's O, the nearest metal to any H on metal and, where electrons are trapped, the nearby metal or pair of metals whose spheres gain most s electrons in r²SCAN. Beside an H, those must also match the metals that hold the electrons in our DFT code. If that leaves no O or no metal, the most changed one is added, which is that within 4 Å whose 1s level the defect moves most, up or down. In, Ga and Zn count as bonded to O within 2.65, 2.35 and 2.5 Å, and to H within 2.45, 2.2 and 2.25, and H to O within 1.3.", "film's_making": "The film is modelled by 8 cubic, periodic and stoichiometric cells of 180 atoms, with no surface and no hydrogen of their own. A learned potential cooled each from a melt, at 10 K/ps from 1,900 to 700 K, at no pressure. r²SCAN relaxed the cells to zero pressure, though a cube keeps a shear stress of about 1 GPa, and aged them: it put a vacancy (neutral, and +2) or a proton at each O, or a hydride beside each metal atom, relaxed, undid that and relaxed again, and kept any form that was over 0.04 eV lower with no O–O or metal–metal bond. A wider search can still find lower ones. A sputtered or ALD film isn't made so, and its structure may differ.", "known_errors": "An initial-state shift can have the wrong sign beside a defect: in our first 450 or so defects, r²SCAN's hole added 0.4 to 1.0 eV at a hydroxyl, and took 0.3 to 1.0 eV from a metal with trapped electrons, 0.2 ± 0.1 from a hydride's metal and 0.1 ± 0.2 from an O beside a vacancy. Beside a charged defect that was alone, with no free carriers, the shifts would be roughly 0.2 eV higher for each positive charge and lower for each negative one, which can be 100% of them, and that isn't added. The few drawn atoms leave the zero of the shifts with a hole unsure by about 0.04 eV, or 8% of a shift of 0.5 eV. In five defects' cells, a cutoff of 600 eV or four k-points moved r²SCAN's shifts by at most 0.01 eV, or 2% of their mean size. Between gases, such shifts were within about 5% of those of PySCF with all electrons, though each metal had only two or three gases. No larger cell was tried, and no second code has repeated a film.", "lab_check": "Against hydroxyls' measured O 1s shifts in eight crystalline hydroxides and oxyhydroxides, r²SCAN's were 14% (0.16 eV) off on average, mostly too small, which passes our bar of 25%. LAK's and HSE06's were 12% off. In amorphous InGaZnO₄, ZnGa₂O₄ and ZnAl₂O₄, seven separations of O 1s from a metal's line, less the same in that metal's own oxide, were 92% (0.23 eV) off in r²SCAN, which misses that bar, though the sources themselves scatter by 0.1 to 0.3 eV. The shifts of metal–metal bonds in GaSe and InSe had the right sign and were 33% too small, but are too few for a test. No shift at a vacancy or a hydride was checked.", "series": "XPS shifts: added H atoms in amorphous In–Ga oxide (In:Ga = 1:1)", "cell": {"name": "cell 8, site 73", "atoms_with_no_defect": "In36 Ga36 O108", "side_Å": 13.16, "film's_density_g/cm³": 6.02}, "charge": "+1", "hydrogen_is": "a hydroxyl", "atoms_within_4_Å_of_the_defect_or_described_below,_by_their_numbers_in_this_cell,_xyz_in_Å": "H 180: 0.00 0.00 0.00; O 177: -0.62 0.73 0.19; O 122: 1.94 0.03 -0.26; O 73: -0.43 -2.30 -0.69; In 27: 1.22 2.07 -0.54; In 35: -1.74 1.04 -1.65; O 98: 0.22 1.11 -2.36; In 2: -2.18 0.00 1.53; Ga 64: 2.26 -0.77 1.41; Ga 62: -0.04 -2.61 1.08; O 171: -1.03 -1.56 2.23; O 106: 1.35 0.16 2.61; Ga 46: 2.81 -0.56 -1.79; O 86: 1.11 2.80 1.53; O 167: 1.82 -2.55 1.33; O 152: -3.28 1.06 -0.13; O 163: -3.15 -1.73 0.37; O 97: -2.34 -0.56 -2.83; Ga 71: -0.55 2.94 2.32; O 112: -1.57 1.56 3.08; In 12: -2.46 -2.73 -1.32", "about_this_form": ["The film doesn't go back once this defect is undone, so its changes include a lasting rearrangement."], "atoms": [{"line": "O 1s of atom 177", "is": "a hydroxyl's O", "neighbours_(and_how_many_O_each_metal_has)": "In at 2.18 Å (5 O), In at 2.18 Å (6 O), In at 2.39 Å (6 O); H at 0.976 Å", "from_the_defect_Å": 0.98, "in_the_perfect_film": "In at 2.06 Å (5 O), In at 2.11 Å (5 O), In at 2.14 Å (6 O)", "moved_from_there_Å": 0.29, "initial-state_shift_in_r²SCAN_eV": 1.12, "of_which_the_change_from_the_perfect_film_eV": 1.42, "shift_with_the_hole_eV": {"r²SCAN": 1.68, "LAK": 1.81, "HSE06": 1.7}}, {"line": "In 3d of atom 35", "is": "the most changed metal within 4 Å", "neighbours": "O at 2.06, 2.08, 2.08, 2.17 and 2.18 Å; nearest metal In at 3.27 Å", "from_the_defect_Å": 2.61, "in_the_perfect_film": "O at 2.06, 2.07, 2.11, 2.13 and 2.20 Å; nearest metal Ga at 3.14 Å", "moved_from_there_Å": 0.03, "initial-state_shift_in_r²SCAN_eV": 0.22, "of_which_the_change_from_the_perfect_film_eV": 0.33, "shift_with_the_hole_eV": {"r²SCAN": 0.32, "LAK": 0.27, "HSE06": 0.37}}], "other_atoms_within_4_Å": {"columns": "the atom (and its neighbours), its distance from the defect in Å, its initial-state shift in r²SCAN, and the change in that from the perfect film, in eV", "rows": ["O 122 (InGa2) 1.96 0.43 0.08", "O 73 (In2Ga) 2.44 0.40 0.19", "In 27 (6 O, was 5 O) 2.46 0.51 0.24", "O 98 (In2Ga, was InGa2) 2.62 -0.27 -0.10", "In 2 (6 O) 2.66 0.30 0.09", "Ga 64 (4 O) 2.78 -0.12 -0.04", "Ga 62 (4 O) 2.82 -0.03 0.05", "O 171 (InGa2) 2.92 0.05 0.03", "O 106 (Ga2) 2.94 -0.79 -0.11", "Ga 46 (4 O) 3.38 0.12 -0.06", "O 86 (InGa2) 3.38 0.30 -0.07", "O 167 (InGa2) 3.40 0.41 -0.03", "O 152 (In4) 3.45 0.27 0.21", "O 163 (In2Ga) 3.61 -0.01 0.17", "O 97 (In2Ga, was In3Ga) 3.72 0.97 0.34", "Ga 71 (4 O) 3.79 0.09 -0.01", "O 112 (In3Ga) 3.79 0.38 0.02", "In 12 (5 O, was 6 O) 3.91 0.36 0.20"]}, "initial-state_shifts_in_r²SCAN_of_the_cell's_107_O_other_than_a_hydroxyl's": {"mean_change_from_the_perfect_film_of_the_11_within_4_Å_eV": 0.07, "greatest_eV": {"here": 0.97, "at_the_same_sites_in_the_perfect_film": 0.91}, "number_over_+0.8_eV": {"here": 4, "at_the_same_sites_in_the_perfect_film": 3}}, "rough_addition_to_the_shifts_beside_the_defect_if_it_were_alone,_with_no_background_or_free_carriers,_as_a_point_charge_in_the_film's_calculated_static_permittivity_eV": 0.2, "mean_seconds_for_one_hole_on_16_vCPUs,_with_the_last_two_starting_from_r²SCAN's_orbitals": {"the start in PBEsol": 225, "r²SCAN": 475, "LAK": 474, "HSE06": 2458}, "run_times": ["r²SCAN ground state, with core levels and field gradients, in VASP, 2 runs (180 to 181 atoms): 454 to 702 s each on 16 vCPUs (AMD EPYC).", "single points with a core hole in r²SCAN, then LAK, then HSE06, in VASP, 2 runs (181 atoms): 2,927 to 4,343 s each on 16 vCPUs (AMD EPYC, Intel Xeon).", "LAK ground state, with core levels and field gradients, in VASP (181 atoms): 1,100 s on 16 vCPUs (AMD EPYC).", "HSE06 ground state, with core levels and field gradients, in VASP (181 atoms): 2,303 s on 16 vCPUs (Intel Xeon)."]}